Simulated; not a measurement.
{"formula": "Ti2MoNi", "space_group": "P4/mmm", "property": "relaxed structure and formation energy", "method": {"name": "r²SCAN", "program": "dft", "known_error": "On alloys and other crystals with few anions or none in our tests, it missed measured formation enthalpies by 0.05 eV per atom and volumes by 1.5% on average. Its competing phases and elements may have used any of our builds. Put on one zero, their energies agreed within 0.13 meV per atom in nine of ten, but about one magnetic run in fifty ended in another state."}, "notes": ["A learned potential took the relaxation's first steps, and DFT finished it. No distortion of lower symmetry was looked for, except any that an order of spins or orbitals brings, so the crystal may be unstable against one.", "The hull is built from a list of measured and predicted phases of these elements, in the same method. Most of those were relaxed by a learned potential and then loosely by DFT, which in a few left the potential's cell as it was.", "In our tests the cohesive energies of 22 transition metals missed by 0.4 eV per atom on average, and a compound carries its elements' errors in proportion.", "The states at the Fermi level are averaged over about 0.1 eV.", "The formation energy is relative to ω-Ti (lower in r²SCAN than its usual form), bcc Mo and ferromagnetic fcc Ni."], "values": {"formation_energy_eV_per_atom": -0.257, "energy_above_hull_meV_per_atom": 21, "cohesive_energy_eV_per_atom": 5.17, "band_gap_eV": 0.0, "states_at_fermi_level_per_eV_per_atom": 0.65, "unenhanced_sommerfeld_coefficient_mJ_per_K2_per_mol_of_atoms": 1.53, "density_g_per_cm3": 7.19, "volume_Å3_per_atom": 14.46, "magnetic_order": "none", "dimensions_of_bonding": 3, "is_polar": false, "nearest_neighbours_Å": {"Ti–Mo": 2.66, "Ti–Ni": 2.66}, "neighbours": {"Ti": "4 Mo at 2.66 Å, 4 Ni at 2.66 Å and 6 Ti (4 at 3.04 and 2 at 3.13 Å)", "Mo": "8 Ti at 2.66 Å, 4 Ni at 3.04 Å and 2 Mo at 3.13 Å", "Ni": "8 Ti at 2.66 Å and 4 Mo at 3.04 Å"}, "shortest_distances_of_other_pairs_Å": {"Ni–Ni": 3.13}, "lowest_mixture_of_other_formulas": [{"formula": "Ti2Mo2Ni", "space_group": "I4/mmm", "share_of_atoms": 0.625, "formation_energy_eV_per_atom": -0.261, "structure_is_by_analogy": true}, {"formula": "Ti2Ni", "space_group": "Fd-3m", "share_of_atoms": 0.375, "formation_energy_eV_per_atom": -0.28, "structure_is_from": "the Materials Project"}], "energy_above_that_mixture_meV_per_atom": 11}, "structure": {"cell": {"a": 4.296, "c": 3.134}, "sites": [["Ti", "2e", 0, 0.5, 0.5], ["Mo", "1a", 0, 0, 0], ["Ni", "1c", 0.5, 0.5, 0]], "relaxed_in": "r²SCAN", "before_relaxation": {"source": "a calculated one from the Open Quantum Materials Database", "space_group": "P4/mmm", "cell": {"a": 4.308, "c": 3.142}, "sites": [["Ti", "2e", 0, 0.5, 0.5], ["Mo", "1a", 0, 0, 0], ["Ni", "1c", 0.5, 0.5, 0]]}}, "notes_on_the_results": {"notes": ["The crystal lies 21 meV per atom above another structure of this formula, one from the Materials Project in space group Fm-3m. That structure has a formation energy of −0.278 eV per atom and 14.4 Å³ per atom, and is listed with 4 atoms in its primitive cell. On its own mesh of k-points, that structure's gap is zero in r²SCAN.", "No lower state came from starting with parallel or opposed spins."]}, "run_times": {"relaxation_and_ground_state": ["The learned potential PET-OMat, first guess at the structure, which DFT may not use (4 atoms): 10 s on 4 vCPUs (AMD EPYC).", "r²SCAN single point, 9 runs: from 6 s (4 atoms, 144 k-points, spin-polarised) to 27 s (8 atoms, 256 k-points, spin-polarised, light settings) on 4 vCPUs (Intel Xeon), summing to 2.0 min.", "r²SCAN relaxation (4 atoms, 648 k-points, 4 steps): 9 s on 4 vCPUs (Intel Xeon).", "r²SCAN relaxation (4 atoms, 3,630 k-points, 4 steps): 7 s on 16 vCPUs (AMD EPYC).", "r²SCAN single point with band energies (4 atoms, 784 k-points, bands at 333 k-points): 9 s on 4 vCPUs (Intel Xeon).", "Together these used 12 vCPU-minutes."]}}